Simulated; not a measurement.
{"formula": "CaCoCl4", "space_group": "Cmcm", "property": "refractive index and optical absorption", "method": {"name": "r²SCAN+U+rVV10 by independent particles, moved to HSE06's gap, without excitons, local fields, phonons or spin–orbit coupling", "program": "dft", "known_error": "We have no test on magnets, and in our tests on 54 other crystals with direct gaps over 1.2 eV, it missed the refractive index measured below the gap by 3% on average."}, "notes": ["In a magnet one shift for all transitions is crude, and those within an ion's own shell, which colour many such crystals, are missing.", "The onsets share the error of HSE06's gap. In our tests on 44 magnetic insulators of 3d metals, HSE06 missed the measured gap, mostly an edge of absorption, by 0.7 eV on average, and was usually too wide.", "The remaining notes are on the crystal's structure and ground state.", "In our tests on five chlorides and bromides, the gap in r²SCAN with a U was up to 1.5 eV too narrow.", "r²SCAN+U+rVV10 can choose the wrong magnetic order, or give one to a crystal that really has none."], "caution": "Some of these results are doubtful; see the notes after them.", "structure": {"cell": {"a": 7.455, "b": 9.752, "c": 8.511}, "sites": [["Ca", "4a", 0, 0, 0], ["Co", "4c", 0, 0.3781, 0.25], ["Cl", "8f", 0, 0.2755, 0.0125], ["Cl", "8g", 0.2373, 1.0053, 0.25]], "relaxed_in": "r²SCAN+U+rVV10 (U = 2.3 eV on Co)", "starting_structure": "a calculated one from the Alexandria database"}, "values": {"refractive_index_at_long_wavelengths": 1.71, "electronic_permittivity": 2.93, "refractive_index_at_589_nm": 1.74, "refractive_index_at_589_nm_by_polarisation": {"along a": 1.73, "along b": 1.73, "along c": 1.76}, "birefringence_at_long_wavelengths": 0.034, "birefringence_at_589_nm": 0.037, "abbe_number": 40, "onset_of_direct_absorption_at_1_per_μm_eV": 4.63, "onset_above_band_gap_eV": 0.2, "onset_of_direct_absorption_at_10_per_μm_eV": 5.64, "direct_absorption_at_589_nm_per_μm": 0, "efficiency_of_an_ideal_solar_cell_0.5_μm_thick_by_direct_absorption_percent": 0.0}, "ground_state": {"method": "r²SCAN+U+rVV10", "program": "dft", "energy_above_hull_meV_per_atom": 70, "magnetic_order": "antiferromagnetic"}, "notes_on_the_results": {"notes": ["Every transition is moved up by 1.09 eV, which makes the least direct gap 4.44 eV, as in HSE06. That is also its band gap, to within 0.02 eV.", "The transition across r²SCAN+U+rVV10's least direct gap is forbidden or nearly so: its Kane energy 2|p|²/m is under 0.01 eV. No transition at that point up to 3.0 eV higher has a mean Kane energy of 1 eV.", "Some polarisation reaches 1 per μm at 4.59 eV, and at 4.97 eV all of them do, a spread of 0.37 eV. By axis, it is first reached at 4.73 eV along a, 4.96 eV along b and 4.60 eV along c.", "Up to 11 eV, the mean ε₂, smoothed by 0.1 eV, has peaks of 3.7 at 8.4 eV and 4.1 at 10.3 eV.", "The order of its spins splits polarisations that the given structure makes alike, so the spread of the onsets is unsure, and the birefringence may owe something to that order."]}, "run_times": {"this_property": ["HSE06 single point with band energies (24 atoms, 12 k-points, bands at 5 k-points, spin-polarised): 51 s on 32 vCPUs (Intel Xeon).", "r²SCAN+U+rVV10 single point with independent-particle optics (24 atoms, 96 k-points, 48-point k-mesh for the optics, 262 bands, k·p interpolation between the k-points, spin-polarised): 2.6 min on 16 vCPUs (Intel Xeon).", "r²SCAN+U+rVV10 single point with independent-particle optics (24 atoms, 96 k-points, 1 k-point for the optics, 89 empty bands, spin-polarised): 2.8 min on 16 vCPUs (Intel Xeon).", "Together these used 1.9 vCPU-hours."]}}